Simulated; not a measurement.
{"series": "The ions of FeClₙ(CO)2, in the gas", "what_changes": "the number of Cl ligands, n", "about": "These values are gathered from the members' own records, and the series may have further members that aren't given here. A pair of members is compared in the methods that have both. The methods disagree on it if two put it in opposite orders, each by more than any stated margin, and it's otherwise too close to tell if one is within that margin. Signs are counted likewise. A percentage is null where the mean size is within the margin. Agreement between methods doesn't show that they're right.", "quantities": [{"quantity": "the vertical ionisation energy, in eV", "methods_and_checks": ["Single points in PySCF, in a triple-zeta basis with diffuse functions (quadruple zeta for CCSD(T)), on ωB97X-D3(BJ) structures, with a shared spin–orbit shift and, unless the value is vertical, zero-point energy. A member may never have been made. The check that follows covers only the members that are marked as within it. On 24 measured vertical ionisation energies of transition metals' compounds (d⁰ and d¹⁰ halides and oxides, metallocenes and two carbonyls), ωB97M-V is off by a mean of 0.22 eV (2.3%), which passes the limit of 5% that was set beforehand, as do its trends."], "members": [{"member": "Fe(CO)2", "note": "CCSD(T) is unsure, since its triples move it by 0.60 eV for this value. In the reference determinant of CCSD(T), Fe(CO)2 is a mixture of spins (⟨S²⟩ is 2.26, against 2.00 for a pure triplet), which makes CCSD(T) and B2GP-PLYP-D3(BJ) less sure.", "ωB97M-V": 6.58, "PBE0-D3(BJ)": 6.55, "r²SCAN-D4": 6.66, "B2GP-PLYP-D3(BJ)": 6.94, "CCSD(T)": 6.75}, {"member": "FeCl(CO)2", "note": "The methods disagree on the spin of FeCl(CO)2: the doublet is lower in r²SCAN-D4 and B2GP-PLYP-D3(BJ), by up to 0.22 eV. The relaxed FeCl(CO)2 is taken as the quartet in every method. In the reference determinant of B2GP-PLYP-D3(BJ), FeCl(CO)2 is a mixture of spins (⟨S²⟩ is 4.12, against 3.75 for a pure quartet), which makes B2GP-PLYP-D3(BJ) less sure.", "ωB97M-V": 8.21, "PBE0-D3(BJ)": 8.3, "r²SCAN-D4": 8.5, "B2GP-PLYP-D3(BJ)": 8.15, "CCSD(T)": 8.1}, {"member": "FeCl2(CO)2", "ωB97M-V": 9.39, "PBE0-D3(BJ)": 9.17, "r²SCAN-D4": 8.97, "B2GP-PLYP-D3(BJ)": 9.23, "CCSD(T)": 9.08}], "agreement": {"margin": 0.05, "all methods": {"on_each_member's_sign": {"agree": 3, "disagree": 0}, "on_each_pair's_order": {"agree": 3, "disagree": 0}}, "PBE0-D3(BJ) against ωB97M-V": {"on_each_member's_sign": {"agree": 3, "disagree": 0}, "on_each_pair's_order": {"agree": 3, "disagree": 0}, "mean_difference": -0.0533, "mean_absolute_difference_as_percent_of_the_mean_size": 1.4, "mean_absolute_difference_in_changes_between_members_as_percent_of_their_mean_size": 11.0}, "r²SCAN-D4 against ωB97M-V": {"on_each_member's_sign": {"agree": 3, "disagree": 0}, "on_each_pair's_order": {"agree": 3, "disagree": 0}, "mean_difference": -0.0167, "mean_absolute_difference_as_percent_of_the_mean_size": 3.3, "mean_absolute_difference_in_changes_between_members_as_percent_of_their_mean_size": 25.3}, "B2GP-PLYP-D3(BJ) against ωB97M-V": {"on_each_member's_sign": {"agree": 3, "disagree": 0}, "on_each_pair's_order": {"agree": 3, "disagree": 0}, "mean_difference": 0.0467, "mean_absolute_difference_as_percent_of_the_mean_size": 2.4, "mean_absolute_difference_in_changes_between_members_as_percent_of_their_mean_size": 18.5}, "CCSD(T) against ωB97M-V": {"on_each_member's_sign": {"agree": 3, "disagree": 0}, "on_each_pair's_order": {"agree": 3, "disagree": 0}, "mean_difference": -0.0833, "mean_absolute_difference_as_percent_of_the_mean_size": 2.4, "mean_absolute_difference_in_changes_between_members_as_percent_of_their_mean_size": 17.1}}}, {"quantity": "the adiabatic ionisation energy, in eV", "methods_and_checks": ["Single points in PySCF, in a triple-zeta basis with diffuse functions (quadruple zeta for CCSD(T)), on ωB97X-D3(BJ) structures, with a shared spin–orbit shift and, unless the value is vertical, zero-point energy. A member may never have been made. Each ion has the lowest form that any start reached. Other isomers weren't searched for, and may lie lower. The check that follows covers only the members that are marked as within it. On 23 measured adiabatic ionisation energies of transition metals' compounds (small oxides, carbonyls, Cp compounds and three monofluorides), ωB97M-V is off by a mean of 0.22 eV (2.9%), which passes the limit of 5% that was set beforehand, as do its trends."], "members": [{"member": "Fe(CO)2", "note": "It's within the check. ωB97M-V is 0.37 eV from CCSD(T) for this value, so the main value is unsure. CCSD(T) is unsure, since its triples move it by 0.73 eV for this value. Its own record has more doubts.", "ωB97M-V": 6.28, "PBE0-D3(BJ)": 6.41, "r²SCAN-D4": 6.64, "B2GP-PLYP-D3(BJ)": 6.83, "CCSD(T)": 6.65}, {"member": "FeCl(CO)2", "note": "The methods disagree on the spin of FeCl(CO)2: the doublet is lower in r²SCAN-D4 and B2GP-PLYP-D3(BJ), by up to 0.22 eV. The relaxed FeCl(CO)2 is taken as the quartet in every method. In the reference determinant of B2GP-PLYP-D3(BJ), FeCl(CO)2 is a mixture of spins (⟨S²⟩ is 4.12, against 3.75 for a pure quartet), which makes B2GP-PLYP-D3(BJ) less sure.", "ωB97M-V": 7.7, "PBE0-D3(BJ)": 7.87, "r²SCAN-D4": 8.26, "B2GP-PLYP-D3(BJ)": 7.69, "CCSD(T)": 7.7}, {"member": "FeCl2(CO)2", "note": "The methods disagree on the spin of FeCl2(CO)2⁺: the quartet is lower in r²SCAN-D4, by up to 0.03 eV. The relaxed FeCl2(CO)2⁺ is taken as the sextet in every method.", "ωB97M-V": 9.16, "PBE0-D3(BJ)": 8.97, "r²SCAN-D4": 8.8, "B2GP-PLYP-D3(BJ)": 9.01, "CCSD(T)": 8.89}], "agreement": {"margin": 0.05, "all methods": {"on_each_member's_sign": {"agree": 3, "disagree": 0}, "on_each_pair's_order": {"agree": 3, "disagree": 0}}, "PBE0-D3(BJ) against ωB97M-V": {"on_each_member's_sign": {"agree": 3, "disagree": 0}, "on_each_pair's_order": {"agree": 3, "disagree": 0}, "mean_difference": 0.0367, "mean_absolute_difference_as_percent_of_the_mean_size": 2.1, "mean_absolute_difference_in_changes_between_members_as_percent_of_their_mean_size": 12.5}, "r²SCAN-D4 against ωB97M-V": {"on_each_member's_sign": {"agree": 3, "disagree": 0}, "on_each_pair's_order": {"agree": 3, "disagree": 0}, "mean_difference": 0.187, "mean_absolute_difference_as_percent_of_the_mean_size": 5.5, "mean_absolute_difference_in_changes_between_members_as_percent_of_their_mean_size": 31.9}, "B2GP-PLYP-D3(BJ) against ωB97M-V": {"on_each_member's_sign": {"agree": 3, "disagree": 0}, "on_each_pair's_order": {"agree": 3, "disagree": 0}, "mean_difference": 0.13, "mean_absolute_difference_as_percent_of_the_mean_size": 3.1, "mean_absolute_difference_in_changes_between_members_as_percent_of_their_mean_size": 24.3}, "CCSD(T) against ωB97M-V": {"on_each_member's_sign": {"agree": 3, "disagree": 0}, "on_each_pair's_order": {"agree": 3, "disagree": 0}, "mean_difference": 0.0333, "mean_absolute_difference_as_percent_of_the_mean_size": 2.8, "mean_absolute_difference_in_changes_between_members_as_percent_of_their_mean_size": 22.2}}}, {"quantity": "the adiabatic electron affinity, in eV", "methods_and_checks": ["Single points in PySCF, in a triple-zeta basis with diffuse functions (quadruple zeta for CCSD(T)), on ωB97X-D3(BJ) structures, with a shared spin–orbit shift and, unless the value is vertical, zero-point energy. A member may never have been made. Each ion has the lowest form that any start reached. Other isomers weren't searched for, and may lie lower. The check that follows covers only the members that are marked as within it. On 36 measured adiabatic electron affinities of transition metals' compounds (mostly oxides and carbonyls, with only two halides), ωB97M-V is off by a mean of 0.20 eV (9.8%), which passes the limit of 12% that was set beforehand, as do its trends."], "members": [{"member": "Fe(CO)2", "note": "The methods disagree on the spin of Fe(CO)2⁻: the quartet is lower in r²SCAN-D4, by up to 0.31 eV. The relaxed Fe(CO)2⁻ is taken as the doublet in every method. The double hybrid lies 0.72 eV outside the other functionals' range for this value. Either side may be wrong, as where one determinant describes a species badly. Its own record has more doubts.", "ωB97M-V": 0.87, "PBE0-D3(BJ)": 1.03, "B2GP-PLYP-D3(BJ)": 0.15, "CCSD(T)": 0.84}, {"member": "FeCl(CO)2", "note": "The methods disagree on the spin of FeCl(CO)2: the doublet is lower in r²SCAN-D4 and B2GP-PLYP-D3(BJ), by up to 0.22 eV. The relaxed FeCl(CO)2 is taken as the quartet in every method. ωB97M-V is 0.41 eV from CCSD(T) for this value, so the main value is unsure. Its own record has more doubts.", "ωB97M-V": 1.81, "PBE0-D3(BJ)": 2.05, "r²SCAN-D4": 2.53, "B2GP-PLYP-D3(BJ)": 1.92, "CCSD(T)": 2.22}, {"member": "FeCl2(CO)2", "note": "In the reference determinant of CCSD(T), FeCl2(CO)2⁻ is a mixture of spins (⟨S²⟩ is 4.16, against 3.75 for a pure quartet), which makes CCSD(T) and B2GP-PLYP-D3(BJ) less sure.", "ωB97M-V": 2.36, "PBE0-D3(BJ)": 2.6, "r²SCAN-D4": 3.01, "B2GP-PLYP-D3(BJ)": 2.61, "CCSD(T)": 2.5}]}, {"quantity": "the peak of the total cross section for ionisation by electrons, in Å²", "methods_and_checks": ["The binary-encounter-Bethe (BEB) model, on PySCF's Hartree–Fock orbitals with its threshold moved to DFT's ionisation energy, or on G₀W₀'s levels from ωB97X-D3(BJ). Both have core potentials beyond Ne. On 1 measured peak cross section of a transition metal's compound, BEB on Hartree–Fock's levels is off by 0.30 Å² (2.0%), but that is too few to judge."], "members": [{"member": "Fe(CO)2", "note": "In the reference determinant of CCSD(T), Fe(CO)2 is a mixture of spins (⟨S²⟩ is 2.26, against 2.00 for a pure triplet), which makes CCSD(T) and B2GP-PLYP-D3(BJ) less sure.", "BEB on Hartree–Fock's levels": 8.49, "BEB on G₀W₀'s levels": 10.9}, {"member": "FeCl(CO)2", "note": "The methods disagree on the spin of FeCl(CO)2: the doublet is lower in r²SCAN-D4 and B2GP-PLYP-D3(BJ), by up to 0.22 eV. The relaxed FeCl(CO)2 is taken as the quartet in every method. In the reference determinant of B2GP-PLYP-D3(BJ), FeCl(CO)2 is a mixture of spins (⟨S²⟩ is 4.12, against 3.75 for a pure quartet), which makes B2GP-PLYP-D3(BJ) less sure.", "BEB on Hartree–Fock's levels": 10.9, "BEB on G₀W₀'s levels": 13.2}, {"member": "FeCl2(CO)2", "BEB on Hartree–Fock's levels": 13.8, "BEB on G₀W₀'s levels": 15.8}], "agreement": {"BEB on G₀W₀'s levels against BEB on Hartree–Fock's levels": {"on_each_member's_sign": {"agree": 3, "disagree": 0}, "on_each_pair's_order": {"agree": 3, "disagree": 0}, "mean_difference": 2.24, "mean_absolute_difference_as_percent_of_the_mean_size": 20.2, "mean_absolute_difference_in_changes_between_members_as_percent_of_their_mean_size": 7.7}}}, {"quantity": "the mean static electronic polarisability, in Å³", "methods_and_checks": ["ωB97M-V without its VV10 term, in PySCF, with all electrons in x2c-TZVPPall and diffuse functions. The polarisability is the electronic part alone, from the dipole in small static fields. The check that follows covers only the members that are marked as within it. On 16 measured polarisabilities (of hydrides, halides, three metallocenes and OsO4), ωB97M-V is off by a mean of 0.31 Å³ (3.6%), which passes the limit of 6% that was set beforehand, as do its trends."], "members": [{"member": "Fe(CO)2", "note": "In the reference determinant of CCSD(T), Fe(CO)2 is a mixture of spins (⟨S²⟩ is 2.26, against 2.00 for a pure triplet), which makes CCSD(T) and B2GP-PLYP-D3(BJ) less sure.", "ωB97M-V": 13.8}, {"member": "FeCl(CO)2", "note": "The methods disagree on the spin of FeCl(CO)2: the doublet is lower in r²SCAN-D4 and B2GP-PLYP-D3(BJ), by up to 0.22 eV. The relaxed FeCl(CO)2 is taken as the quartet in every method. In the reference determinant of B2GP-PLYP-D3(BJ), FeCl(CO)2 is a mixture of spins (⟨S²⟩ is 4.12, against 3.75 for a pure quartet), which makes B2GP-PLYP-D3(BJ) less sure.", "ωB97M-V": 11.7}, {"member": "FeCl2(CO)2", "ωB97M-V": 12.6}]}]}